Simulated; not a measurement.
{"material": "amorphous Zn₆₃Ga₂₂Si₁₅ oxide", "family": "amorphous oxide semiconductors", "design": {"base": "Zn", "second": "Ga", "second_percent": 22, "third": "Si", "third_percent": 15, "fourth": null, "fourth_percent": 0}, "nominal_atomic_percent": {"Ga": 9.73, "O": 55.75, "Si": 6.64, "Zn": 27.88}, "method": "One cell of this glass, which learned potentials quenched from the melt and DFT then relaxed. One cell's values scatter about the glass's. Springs kept the hot anions from pairing. So fast a quench leaves more disorder than a real glass has, and the composition may really crystallise or unmix. VASP then calculated the cells in r²SCAN+rVV10 at one k-point, without spin. A cell counts as relaxed if no force is over 0.15 eV/Å. A learned potential proposes how the ions follow a strain or a field, and directions in which it slides are pinned. That can leave one cell's modulus a fifth too high. The moduli are Voigt's averages, an upper bound. Neighbours are counted within 1.32 times the cation's usual distance to its three nearest anions, and their means are over the cations. The mean bond length averages each kind of bond's median. The formation energy is from the elements' crystals and molecules, whose runs had their own cutoff and k-meshes, with no correction. The electrons' responses are plain r²SCAN's. The spectrum is of independent electrons on a finer mesh, with the empty bands raised by HSE06's shift. Tauc's line is fitted where α is 30,000 to 200,000 per cm, and no gap is given where it ends well below the cells' lowest transitions. The index is at 633 nm, from ε∞ in a finite field, with that spectrum's dispersion.", "check_against_measurements": {"summary": "Against measurements on dense films and bulk glasses of oxides and oxynitrides, this method's mean error, and its root-mean-square error in a change, were: density 1% low and 5% (45 cases); Young's modulus 18% low and 21% (29 cases); index 1% high and 3% (34 cases); dielectric constant κ 3% low and 37% (76 cases); Tauc gap 13% low and 23% (31 cases, and 1 with no value). Over amorphous materials of all sorts, they were 1% high and 2% for 50 bond lengths, and 1% high and 13% for 53 coordination numbers. No formation energy or thermal conductivity was compared.", "properties": {"density": {"bar": "met", "least_change_taken_as_resolved": "12%"}, "Young's modulus": {"bar": "missed, with an error in a change of 21% (23% among films), against a bar of 11% and 64% for predicting no change", "least_change_taken_as_resolved": "26%"}, "refractive index": {"bar": "missed, with an error in a change of 4.1% among films, against a bar of 3.5% and 19% for predicting no change", "least_change_taken_as_resolved": "7%"}, "dielectric constant κ": {"bar": "missed, with an error in a change of 37% (45% among films), against a bar of 15% and 90% for predicting no change", "least_change_taken_as_resolved": "57%"}, "mean bond length": {"bar": "missed, with an error in a change of 2.7% among films, against a bar of 2% and 22% for predicting no change", "least_change_taken_as_resolved": "4%"}, "mean coordination number": {"bar": "missed, with an error in a change of 13% (15% among films), against a bar of 10% and 69% for predicting no change", "least_change_taken_as_resolved": "17%"}}}, "atoms_in_the_cell": {"Ga": 10, "O": 58, "Si": 7, "Zn": 29}, "density_g_per_cm3": 4.827, "youngs_modulus_gpa": 83.971, "mean_coordination": 4.239, "mean_bond_length_angstrom": 1.925, "formation_energy_ev_per_atom": -1.937, "bulk_modulus_gpa": 80.562, "shear_modulus_gpa": 31.657, "failures": [], "structure_from_the_learned_potential": {"cubic_cell_side_angstrom": 10.88, "positions_angstrom": {"Ga": [[7.516, 0.976, 4.225], [8.705, 6.714, 5.33], [1.535, 10.078, 4.447], [0.278, 8.356, 6.68], [6.111, 4.062, 8.586], [1.57, 8.381, 1.665], [10.188, 7.884, 10.152], [0.608, 3.372, 8.12], [8.019, 6.05, 10.799], [8.9, 4.722, 2.798]], "O": [[8.511, 5.014, 4.545], [7.135, 7.594, 6.012], [9.497, 9.063, 6.934], [8.791, 1.525, 10.375], [3.747, 7.332, 10.357], [0.538, 7.829, 8.459], [10.738, 10.822, 4.682], [10.834, 0.215, 7.994], [1.798, 1.016, 2.028], [4.927, 6.378, 4.463], [10.302, 6.055, 2.615], [8.984, 7.645, 0.867], [4.283, 3.467, 8.779], [0.883, 2.679, 3.843], [3.516, 2.743, 3.152], [8.614, 7.862, 3.615], [2.759, 6.889, 1.888], [10.207, 2.916, 6.986], [5.855, 1.289, 9.375], [5.709, 2.445, 1.526], [9.481, 3.24, 1.963], [9.713, 6.035, 9.858], [0.511, 3.473, 9.997], [0.896, 7.417, 0.101], [1.891, 9.759, 0.412], [10.587, 7.036, 5.491], [7.569, 5.463, 1.708], [2.609, 4.936, 0.054], [4.914, 5.568, 1.161], [4.379, 1.397, 6.964], [5.64, 4.056, 3.587], [3.726, 7.14, 7.297], [5.885, 9.192, 8.417], [7.144, 4.438, 10.116], [2.428, 9.032, 3.251], [2.539, 1.275, 10.394], [5.708, 1.367, 3.937], [4.947, 9.605, 5.696], [8.819, 5.731, 7.029], [2.37, 5.872, 4.727], [7.125, 7.298, 9.772], [2.131, 2.308, 7.9], [7.506, 10.171, 4.934], [2.631, 0.732, 4.512], [7.205, 3.103, 7.517], [1.739, 9.165, 6.017], [8.728, 2.113, 4.944], [4.148, 0.021, 1.229], [6.776, 10.248, 0.591], [5.852, 5.757, 7.932], [9.285, 9.416, 9.594], [3.581, 3.928, 6.284], [5.508, 8.116, 2.794], [10.786, 8.676, 2.505], [8.689, 0.485, 2.786], [3.053, 9.912, 8.537], [1.221, 5.116, 7.988], [8.137, 0.098, 7.776]], "Si": [[3.659, 2.773, 7.407], [9.629, 7.557, 2.354], [5.168, 2.642, 3.042], [2.601, 0.283, 0.805], [3.523, 6.172, 0.625], [9.497, 10.179, 8.128], [2.154, 1.845, 3.4]], "Zn": [[5.348, 6.504, 6.259], [0.666, 6.04, 4.105], [10.442, 6.031, 7.893], [8.298, 0.509, 0.954], [3.928, 4.633, 4.485], [5.347, 9.451, 1.601], [4.438, 0.502, 5.257], [10.291, 1.242, 6.1], [5.032, 7.365, 8.909], [9.915, 2.862, 0.132], [6.183, 4.137, 0.825], [3.494, 7.462, 3.72], [0.801, 5.454, 10.357], [2.226, 8.413, 9.59], [6.247, 8.673, 4.45], [9.266, 9.757, 4.006], [6.909, 9.644, 6.784], [5.957, 6.14, 2.79], [10.039, 1.96, 3.362], [7.2, 9.248, 9.9], [2.568, 5.694, 6.727], [4.8, 0.012, 8.471], [2.734, 3.178, 10.177], [3.502, 8.973, 6.815], [5.558, 0.989, 0.259], [8.516, 3.746, 6.221], [1.765, 0.455, 8.645], [7.67, 1.708, 8.783], [7.551, 6.75, 7.97]]}}, "structure_relaxed_by_dft": {"cubic_cell_side_angstrom": 10.855, "positions_angstrom": {"Ga": [[7.501, 0.959, 4.186], [8.68, 6.694, 5.324], [1.538, 10.086, 4.438], [0.293, 8.322, 6.657], [6.083, 4.038, 8.558], [1.569, 8.37, 1.676], [10.168, 7.868, 10.126], [0.597, 3.361, 8.108], [8.005, 6.027, 10.77], [8.884, 4.679, 2.79]], "O": [[8.496, 4.988, 4.536], [7.112, 7.583, 6.012], [9.472, 9.021, 6.912], [8.796, 1.496, 10.314], [3.751, 7.341, 10.372], [0.547, 7.817, 8.447], [10.711, 10.837, 4.651], [10.8, 0.218, 7.952], [1.782, 1.037, 2.037], [4.929, 6.374, 4.467], [10.284, 6.015, 2.593], [8.966, 7.627, 0.865], [4.248, 3.458, 8.762], [0.887, 2.747, 3.824], [3.518, 2.77, 3.131], [8.582, 7.814, 3.611], [2.749, 6.866, 1.913], [10.154, 2.926, 6.982], [5.844, 1.317, 9.354], [5.712, 2.442, 1.523], [9.443, 3.185, 1.956], [9.698, 6.015, 9.829], [0.517, 3.466, 9.987], [0.894, 7.4, 0.12], [1.856, 9.755, 0.419], [10.575, 6.998, 5.47], [7.558, 5.439, 1.703], [2.611, 4.937, 0.061], [4.912, 5.544, 1.176], [4.372, 1.376, 6.955], [5.665, 4.047, 3.603], [3.698, 7.134, 7.308], [5.867, 9.174, 8.393], [7.149, 4.408, 10.075], [2.444, 9.04, 3.245], [2.518, 1.287, 10.365], [5.686, 1.354, 3.919], [4.937, 9.568, 5.665], [8.785, 5.717, 7.018], [2.373, 5.867, 4.723], [7.093, 7.282, 9.761], [2.109, 2.286, 7.847], [7.495, 10.127, 4.902], [2.621, 0.776, 4.515], [7.154, 3.08, 7.455], [1.739, 9.175, 6.011], [8.709, 2.097, 4.925], [4.123, 0.035, 1.23], [6.755, 10.217, 0.599], [5.83, 5.744, 7.924], [9.252, 9.399, 9.565], [3.575, 3.91, 6.262], [5.491, 8.082, 2.76], [10.753, 8.651, 2.531], [8.683, 0.457, 2.759], [3.047, 9.895, 8.536], [1.226, 5.108, 7.993], [8.116, 0.103, 7.718]], "Si": [[3.642, 2.753, 7.384], [9.605, 7.52, 2.353], [5.171, 2.645, 3.036], [2.576, 0.302, 0.805], [3.524, 6.163, 0.649], [9.467, 10.151, 8.095], [2.149, 1.888, 3.396]], "Zn": [[5.323, 6.525, 6.267], [0.667, 5.972, 4.086], [10.412, 6.001, 7.868], [8.311, 0.473, 0.922], [3.929, 4.629, 4.48], [5.298, 9.425, 1.58], [4.435, 0.497, 5.237], [10.217, 1.232, 6.115], [5.019, 7.341, 8.911], [9.884, 2.853, 0.124], [6.179, 4.124, 0.808], [3.5, 7.464, 3.723], [0.807, 5.449, 10.337], [2.224, 8.394, 9.571], [6.237, 8.648, 4.407], [9.26, 9.719, 3.989], [6.887, 9.615, 6.749], [5.963, 6.108, 2.8], [10.047, 1.919, 3.366], [7.175, 9.23, 9.878], [2.566, 5.679, 6.719], [4.797, 0.017, 8.47], [2.731, 3.182, 10.17], [3.5, 8.97, 6.811], [5.556, 0.987, 0.264], [8.475, 3.739, 6.188], [1.754, 0.453, 8.608], [7.658, 1.712, 8.739], [7.527, 6.749, 7.957]]}}, "run_times": ["melt and quench on the learned potential PET-MAD-S 1.6 (with VASP's single points, to correct its pressure), 6 runs (99 to 104 atoms): 1,825 to 3,455 s each on 16 vCPUs (AMD EPYC, Intel Xeon).", "r²SCAN+rVV10 relaxation in VASP, 6 runs (99 to 104 atoms): 599 to 2,680 s each on 16 vCPUs (AMD EPYC, Intel Xeon).", "r²SCAN response to a field in VASP, 4 runs (99 to 104 atoms): 1,717 to 2,272 s each on 16 vCPUs (AMD EPYC).", "r²SCAN+rVV10 force constants in VASP, 4 runs (99 to 104 atoms): 1,226 to 1,781 s each on 16 vCPUs (AMD EPYC, Intel Xeon).", "r²SCAN+rVV10 elastic constants in VASP, 6 runs (99 to 104 atoms): 1,731 to 3,459 s each on 16 vCPUs (AMD EPYC, Intel Xeon).", "HSE06 levels in VASP, 4 runs (99 to 104 atoms): 216 to 460 s each on 16 vCPUs (AMD EPYC).", "r²SCAN optical spectrum in VASP, 4 runs (99 to 104 atoms): 1,358 to 2,178 s each on 16 vCPUs (AMD EPYC)."]}